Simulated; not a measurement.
{"material": "amorphous Al₀.₇Nb₀.₃O₁.₈ on monolayer WS₂", "family": "amorphous insulators on monolayer channels", "design": {"channel": "WS2", "host": "Al", "guest": "Nb", "share": 0.3, "nitrogen": 0}, "what": "one periodic stack of amorphous Al₀.₇Nb₀.₃O₁.₈ and monolayer WS₂, with two interfaces", "formula": "Al31Nb13W12H8O83S24", "method": "A stack is periodic, with one perfect trigonal prismatic sheet of 12 formula units between the two faces of a film of the insulator. The film was melted and quenched alone by the learned potential PET-MAD, with every mass set to 25 u, and four hydrogens on each face, which extra anions balance (two H₂O in an oxide). Restraints kept it within 21 Å, the anions apart, and each hydrogen on an anion near its face. That potential, with D3's dispersion, laid the sheet on the film and set the stack's height. Then r²SCAN+rVV10 relaxed its atoms for up to about eight steps at Γ, and r²SCAN at one other k-point lined up the sheet and the film's middle by the potentials at their atoms. The insulator's edges are medians over 6 cells of the glass alone, which PET-MAD quenched and r²SCAN relaxed. They are from PBE0 with 1/ε∞ of exact exchange, in one snapshot of PET-MAD's zero-point and 300 K vibrations. The sheet is cut from the 2H crystal, as r²SCAN+rVV10 relaxes that. Its edges are the free sheet's in HSE06, each moved as spin–orbit coupling moves r²SCAN's. The code is our DFT code, but for the crystal, the spin–orbit shifts and the glass's ε∞, which are VASP's.", "check_against_measurements": {"summary": "This method failed its check, against 20 barriers for holes by photoemission on MoS₂ and WS₂ of one or more layers. A change of insulator was 1.31 eV off (root mean square), where 0.5 was allowed and predicting no change gives 1.28. The values were 1.0 eV off, and the worst, one each of TiO₂ and ZnO, 2.5 eV. Three changes of channel on silica were 0.95 eV off, against 0.57. Six conduction edges by internal photoemission were from 0.4 eV too low to 1.4 eV too high. These figures are from before hydrogen was tethered to the anions in the melt. The channel's gap, which the barrier for electrons subtracts, is unchecked, as are the density, the permittivity and the bonds.", "properties": {}}, "caveats": ["The barriers rest on the dipoles of the film's faces, which the potential and the assumed amount of hydrogen set, and the standard errors leave that out. The potential feels no long-range field, and nothing keeps a film unpolarised. So a stack's barriers are for the film's middle, between faces whose own can differ by 2 eV. An insulator that is grown on a sheet may meet it quite differently, and its screening of the sheet's gap isn't included.", "A stack has a gap if r²SCAN gives it over 0.3 eV at its one k-point. The others are averaged in, and the mean is unsound if they are the majority.", "By our own rule, a cell is partly crystallised if its cations' strongest Bragg peak is over half a perfect crystal's. Glassy ones have 0.15 to 0.4 of it, and some lie between.", "The hybrid's gaps of these glasses can miss those of real films by about 2 eV either way. Silica's is 9.9 eV against a measured 8.9 (Afanas'ev and Stesmans, 2000).", "The quick quench leaves defects in some films, such as molecules of water, or silicon with under four anions."], "against_photoemission": "This very pair wasn't compared. In the check's Al₂O₃ on monolayer WS₂, the barrier for holes is 0.32 eV above one group's measured value. This design may miss by another amount.", "this_stack": {"electron_barrier_ev": 0.061, "hole_barrier_ev": 3.846, "r2scan_gap_at_one_k_point_ev": 1.274}, "mean_of_all_stacks": {"electron_barrier_ev": 0.764, "hole_barrier_ev": 3.139, "percent_with_a_gap": 100.0}, "partly_crystallised": false, "strongest_bragg_peak_of_the_cations": 0.188, "closest_pair_across_without_hydrogen": {"atoms": "S–O", "angstrom": 2.83}, "hydrogens_on_no_anion": 0, "quench_ps": 13.8, "structure_from_learned_potential": {"lattice_angstrom": [[10.97, 0.0, 0.0], [-5.485, 9.5, 0.0], [0.0, 0.0, 27.343]], "sites_fractional": [["W", 0.1649, 0.6648, 0.0547], ["S", 0.8322, 0.3325, 0.9975], ["S", 0.832, 0.3314, 0.1118], ["W", 0.3321, 0.9985, 0.0546], ["S", 0.9988, 0.6655, 0.9975], ["S", 0.9987, 0.6665, 0.1119], ["W", 0.166, 0.1661, 0.0541], ["S", 0.8327, 0.8324, 0.9971], ["S", 0.8325, 0.8346, 0.1108], ["W", 0.3322, 0.4986, 0.0547], ["S", 0.9997, 0.1665, 0.9969], ["S", 0.9996, 0.1656, 0.1111], ["W", 0.4986, 0.8317, 0.0541], ["S", 0.1662, 0.4991, 0.9974], ["S", 0.1662, 0.4987, 0.1119], ["W", 0.4997, 0.3324, 0.054], ["S", 0.1661, 0.999, 0.9973], ["S", 0.1652, 0.9996, 0.1114], ["W", 0.6664, 0.666, 0.0544], ["S", 0.3328, 0.3332, 0.9973], ["S", 0.3331, 0.3314, 0.1107], ["W", 0.8324, 0.9997, 0.0539], ["S", 0.4991, 0.6647, 0.9974], ["S", 0.4997, 0.6661, 0.1114], ["W", 0.6657, 0.1653, 0.0544], ["S", 0.3315, 0.8317, 0.9975], ["S", 0.3327, 0.8323, 0.1115], ["W", 0.8326, 0.4991, 0.0548], ["S", 0.4989, 0.1645, 0.9978], ["S", 0.4991, 0.1659, 0.1115], ["W", 0.9988, 0.8323, 0.0544], ["S", 0.6666, 0.4995, 0.9975], ["S", 0.6651, 0.4994, 0.1117], ["W", 0.9994, 0.3327, 0.0545], ["S", 0.6652, 0.9989, 0.9968], ["S", 0.6649, 0.9984, 0.1106], ["O", 0.097, 0.0374, 0.4741], ["O", 0.3151, 0.6463, 0.6655], ["O", 0.235, 0.5644, 0.5619], ["O", 0.7776, 0.2925, 0.27], ["O", 0.8187, 0.7689, 0.2153], ["O", 0.2668, 0.506, 0.3048], ["O", 0.5366, 0.7883, 0.7164], ["Al", 0.8917, 0.6889, 0.6715], ["Al", 0.3628, 0.6541, 0.7309], ["O", 0.8871, 0.8411, 0.692], ["Nb", 0.9221, 0.5521, 0.4855], ["O", 0.9516, 0.382, 0.7409], ["O", 0.2365, 0.3282, 0.5831], ["O", 0.4557, 0.673, 0.3773], ["Nb", 0.2587, 0.4287, 0.5142], ["O", 0.6873, 0.7863, 0.2972], ["Al", 0.6325, 0.1627, 0.7903], ["Al", 0.7009, 0.7826, 0.7124], ["O", 0.5348, 0.2431, 0.4391], ["O", 0.1188, 0.4387, 0.8079], ["O", 0.2297, 0.7214, 0.3615], ["Al", 0.1273, 0.0626, 0.4103], ["O", 0.1922, 0.4829, 0.3941], ["O", 0.2721, 0.2352, 0.4012], ["Nb", 0.1891, 0.8483, 0.4732], ["O", 0.4462, 0.0022, 0.3791], ["O", 0.3588, 0.0283, 0.4863], ["O", 0.066, 0.7277, 0.6529], ["O", 0.2953, 0.8154, 0.608], ["Al", 0.6597, 0.6033, 0.4316], ["Al", 0.0565, 0.5423, 0.7739], ["Al", 0.8163, 0.3708, 0.7037], ["O", 0.0783, 0.0501, 0.5803], ["Al", 0.1553, 0.5528, 0.3368], ["Al", 0.1521, 0.0751, 0.3033], ["Al", 0.2685, 0.8979, 0.3573], ["O", 0.9458, 0.1407, 0.4272], ["O", 0.8085, 0.0177, 0.1989], ["O", 0.3501, 0.5834, 0.4741], ["Al", 0.1173, 0.7457, 0.5882], ["O", 0.805, 0.2213, 0.8176], ["Al", 0.0231, 0.3369, 0.4203], ["Al", 0.323, 0.6624, 0.4198], ["O", 0.9641, 0.7507, 0.4808], ["O", 0.3344, 0.0963, 0.6166], ["O", 0.4863, 0.3156, 0.9124], ["Nb", 0.9975, 0.9391, 0.5283], ["Nb", 0.3914, 0.6725, 0.5976], ["O", 0.3727, 0.9192, 0.6937], ["Nb", 0.5924, 0.9927, 0.7064], ["O", 0.8249, 0.5396, 0.7135], ["O", 0.9716, 0.6006, 0.5607], ["Nb", 0.5065, 0.3549, 0.8511], ["O", 0.0436, 0.0322, 0.2524], ["O", 0.7976, 0.3804, 0.5245], ["O", 0.7059, 0.1739, 0.4263], ["Al", 0.6374, 0.8284, 0.5108], ["Nb", 0.2447, 0.2036, 0.625], ["O", 0.7657, 0.9796, 0.6989], ["O", 0.6225, 0.9581, 0.4748], ["O", 0.4886, 0.4625, 0.4119], ["O", 0.3438, 0.4828, 0.7424], ["O", 0.6081, 0.6067, 0.6862], ["O", 0.1712, 0.9199, 0.4089], ["O", 0.7485, 0.7343, 0.7713], ["Al", 0.4753, 0.4536, 0.718], ["O", 0.0516, 0.3093, 0.2438], ["Al", 0.822, 0.4533, 0.3052], ["O", 0.0926, 0.3478, 0.4824], ["O", 0.506, 0.4931, 0.3159], ["O", 0.6903, 0.5249, 0.8485], ["Al", 0.6327, 0.7878, 0.3595], ["O", 0.7488, 0.5109, 0.4496], ["Al", 0.6909, 0.6262, 0.3125], ["O", 0.106, 0.1351, 0.6723], ["Al", 0.2291, 0.7494, 0.6793], ["O", 0.4891, 0.5768, 0.5959], ["O", 0.834, 0.3653, 0.6403], ["Nb", 0.3581, 0.433, 0.3565], ["O", 0.248, 0.2685, 0.3062], ["Al", 0.2962, 0.4784, 0.8057], ["O", 0.3565, 0.334, 0.4988], ["O", 0.7238, 0.3931, 0.3569], ["Nb", 0.7837, 0.4378, 0.5881], ["O", 0.199, 0.666, 0.7388], ["O", 0.0162, 0.1855, 0.85], ["O", 0.9456, 0.5994, 0.7987], ["Al", 0.405, 0.9933, 0.632], ["O", 0.5739, 0.432, 0.7644], ["Al", 0.579, 0.5077, 0.6279], ["O", 0.8493, 0.0853, 0.2963], ["Nb", 0.7642, 0.5794, 0.7844], ["O", 0.5354, 0.2121, 0.825], ["O", 0.1434, 0.8702, 0.5434], ["O", 0.5539, 0.987, 0.7749], ["O", 0.6427, 0.7061, 0.4739], ["Al", 0.766, 0.0556, 0.4368], ["Al", 0.2328, 0.3765, 0.2599], ["Al", 0.9248, 0.278, 0.2929], ["O", 0.3429, 0.3753, 0.8383], ["O", 0.2381, 0.9837, 0.3117], ["O", 0.7335, 0.9566, 0.3826], ["Al", 0.7215, 0.3461, 0.4162], ["O", 0.8192, 0.916, 0.5298], ["O", 0.9966, 0.4797, 0.305], ["O", 0.5257, 0.8163, 0.5595], ["O", 0.392, 0.6657, 0.8006], ["Nb", 0.5013, 0.0399, 0.4426], ["O", 0.5962, 0.3794, 0.5912], ["O", 0.7815, 0.6083, 0.6203], ["O", 0.7179, 0.6869, 0.3747], ["O", 0.3504, 0.8256, 0.4484], ["Al", 0.9738, 0.2658, 0.7862], ["Al", 0.9514, 0.0338, 0.7057], ["Al", 0.9054, 0.0884, 0.358], ["O", 0.33, 0.4218, 0.2081], ["O", 0.7945, 0.5806, 0.2802], ["O", 0.4204, 0.3574, 0.6632], ["O", 0.1222, 0.6473, 0.4745], ["Nb", 0.8448, 0.9367, 0.2468], ["O", 0.6767, 0.2111, 0.7273], ["O", 0.9743, 0.2764, 0.3554], ["O", 0.9835, 0.1298, 0.759], ["O", 0.5833, 0.0513, 0.6414], ["Al", 0.4131, 0.3004, 0.4447], ["O", 0.0328, 0.0334, 0.3555], ["O", 0.9186, 0.4231, 0.4337], ["H", 0.0116, 0.2335, 0.2199], ["H", 0.4295, 0.4576, 0.2082], ["H", 0.8264, 0.6935, 0.2318], ["H", 0.6847, 0.2117, 0.2709], ["H", 0.1127, 0.2399, 0.8615], ["H", 0.0126, 0.1079, 0.8315], ["H", 0.4151, 0.7502, 0.8182], ["H", 0.8055, 0.1964, 0.8514]]}, "structure_after_r2scan": {"lattice_angstrom": [[10.97, 0.0, 0.0], [-5.485, 9.5, 0.0], [0.0, 0.0, 27.343]], "sites_fractional": [["W", 0.153, 0.6568, 0.051], ["S", 0.8196, 0.3238, 0.9936], ["S", 0.8203, 0.3234, 0.1083], ["W", 0.3198, 0.9898, 0.0511], ["S", 0.9863, 0.6566, 0.9936], ["S", 0.9866, 0.6576, 0.1085], ["W", 0.1534, 0.1569, 0.0504], ["S", 0.8199, 0.8236, 0.9931], ["S", 0.82, 0.8251, 0.1077], ["W", 0.3198, 0.4899, 0.0509], ["S", 0.9869, 0.1577, 0.993], ["S", 0.9872, 0.1572, 0.1077], ["W", 0.4865, 0.8235, 0.0506], ["S", 0.1536, 0.4906, 0.9934], ["S", 0.1534, 0.49, 0.1084], ["W", 0.4867, 0.3233, 0.0506], ["S", 0.1537, 0.9899, 0.9933], ["S", 0.1527, 0.9904, 0.1082], ["W", 0.6537, 0.6575, 0.0508], ["S", 0.3198, 0.3239, 0.9934], ["S", 0.3195, 0.3223, 0.1076], ["W", 0.8198, 0.9906, 0.0504], ["S", 0.4865, 0.6564, 0.9934], ["S", 0.4868, 0.657, 0.1082], ["W", 0.6531, 0.1565, 0.051], ["S", 0.3194, 0.8234, 0.9935], ["S", 0.3202, 0.8232, 0.1083], ["W", 0.8201, 0.4906, 0.0512], ["S", 0.4864, 0.1554, 0.9941], ["S", 0.4866, 0.1569, 0.1084], ["W", 0.9863, 0.8238, 0.0507], ["S", 0.6541, 0.4909, 0.9938], ["S", 0.6529, 0.4905, 0.1084], ["W", 0.987, 0.324, 0.0507], ["S", 0.6528, 0.9905, 0.9931], ["S", 0.6528, 0.9895, 0.1078], ["O", 0.1067, 0.0409, 0.4762], ["O", 0.3168, 0.646, 0.6663], ["O", 0.238, 0.5675, 0.5633], ["O", 0.7876, 0.3017, 0.2708], ["O", 0.8243, 0.7763, 0.2167], ["O", 0.2749, 0.5121, 0.307], ["O", 0.5373, 0.7865, 0.7173], ["Al", 0.8911, 0.686, 0.6711], ["Al", 0.363, 0.6541, 0.7322], ["O", 0.888, 0.8391, 0.6911], ["Nb", 0.927, 0.5573, 0.4863], ["O", 0.9506, 0.3795, 0.7406], ["O", 0.2325, 0.3251, 0.5837], ["O", 0.4628, 0.6803, 0.38], ["Nb", 0.2661, 0.4326, 0.5157], ["O", 0.6936, 0.793, 0.2995], ["Al", 0.6312, 0.1633, 0.7895], ["Al", 0.7011, 0.7807, 0.712], ["O", 0.5419, 0.2468, 0.4402], ["O", 0.1172, 0.4357, 0.8076], ["O", 0.2369, 0.7282, 0.3638], ["Al", 0.1291, 0.069, 0.412], ["O", 0.1983, 0.4895, 0.3961], ["O", 0.2778, 0.2391, 0.4029], ["Nb", 0.1969, 0.8573, 0.4744], ["O", 0.454, 0.0075, 0.3809], ["O", 0.3668, 0.0351, 0.4883], ["O", 0.0669, 0.7268, 0.6529], ["O", 0.2976, 0.8151, 0.6088], ["Al", 0.6635, 0.6066, 0.4337], ["Al", 0.0548, 0.5389, 0.7738], ["Al", 0.8169, 0.3696, 0.7029], ["O", 0.0783, 0.0458, 0.5814], ["Al", 0.1637, 0.5599, 0.3385], ["Al", 0.1579, 0.081, 0.3043], ["Al", 0.2753, 0.9046, 0.3589], ["O", 0.9555, 0.1438, 0.4288], ["O", 0.8127, 0.0257, 0.2003], ["O", 0.3566, 0.5899, 0.4763], ["Al", 0.1208, 0.7461, 0.5884], ["O", 0.8031, 0.2226, 0.8172], ["Al", 0.0311, 0.3418, 0.4214], ["Al", 0.3289, 0.6682, 0.4219], ["O", 0.967, 0.757, 0.4828], ["O", 0.334, 0.0947, 0.6181], ["O", 0.4838, 0.311, 0.9117], ["Nb", 0.9986, 0.938, 0.5283], ["Nb", 0.3946, 0.674, 0.5989], ["O", 0.3734, 0.9176, 0.6943], ["Nb", 0.5935, 0.9907, 0.7066], ["O", 0.824, 0.5373, 0.7123], ["O", 0.9742, 0.6019, 0.5611], ["Nb", 0.5059, 0.3535, 0.8512], ["O", 0.0489, 0.0398, 0.254], ["O", 0.7985, 0.3826, 0.5241], ["O", 0.7151, 0.1777, 0.4301], ["Al", 0.6401, 0.8292, 0.5124], ["Nb", 0.2425, 0.2006, 0.6252], ["O", 0.7654, 0.9757, 0.6978], ["O", 0.6257, 0.9568, 0.4753], ["O", 0.4941, 0.4664, 0.414], ["O", 0.3452, 0.4834, 0.7427], ["O", 0.6072, 0.6058, 0.6849], ["O", 0.1767, 0.9265, 0.4105], ["O", 0.7489, 0.7337, 0.7705], ["Al", 0.4754, 0.4529, 0.7175], ["O", 0.0606, 0.3168, 0.246], ["Al", 0.8297, 0.4593, 0.307], ["O", 0.1016, 0.3511, 0.4833], ["O", 0.5158, 0.4988, 0.3184], ["O", 0.6892, 0.5255, 0.8481], ["Al", 0.638, 0.7946, 0.361], ["O", 0.7553, 0.5154, 0.45], ["Al", 0.7002, 0.6356, 0.3146], ["O", 0.1069, 0.1333, 0.6732], ["Al", 0.2293, 0.7477, 0.6797], ["O", 0.4863, 0.5721, 0.5942], ["O", 0.838, 0.3654, 0.6395], ["Nb", 0.3656, 0.4368, 0.3576], ["O", 0.2552, 0.2753, 0.308], ["Al", 0.2946, 0.475, 0.8059], ["O", 0.3646, 0.3387, 0.5004], ["O", 0.732, 0.3949, 0.3587], ["Nb", 0.7846, 0.4372, 0.588], ["O", 0.1982, 0.6638, 0.7391], ["O", 0.0089, 0.1843, 0.8504], ["O", 0.9429, 0.5953, 0.798], ["Al", 0.4061, 0.9927, 0.6328], ["O", 0.5769, 0.4311, 0.7626], ["Al", 0.5771, 0.505, 0.6273], ["O", 0.8544, 0.0916, 0.2978], ["Nb", 0.7628, 0.578, 0.7847], ["O", 0.532, 0.2102, 0.8237], ["O", 0.1497, 0.8726, 0.5444], ["O", 0.5543, 0.9873, 0.7742], ["O", 0.6468, 0.7009, 0.4794], ["Al", 0.7755, 0.0583, 0.4398], ["Al", 0.2419, 0.3848, 0.2609], ["Al", 0.9321, 0.2842, 0.2943], ["O", 0.3436, 0.3736, 0.8378], ["O", 0.2464, 0.9924, 0.3138], ["O", 0.7406, 0.9625, 0.3847], ["Al", 0.7287, 0.3486, 0.418], ["O", 0.8256, 0.927, 0.5274], ["O", 0.0041, 0.4854, 0.3077], ["O", 0.5323, 0.8198, 0.562], ["O", 0.389, 0.6627, 0.8018], ["Nb", 0.5094, 0.0444, 0.4442], ["O", 0.5961, 0.3749, 0.5928], ["O", 0.7817, 0.6074, 0.619], ["O", 0.723, 0.6939, 0.3775], ["O", 0.3568, 0.8318, 0.451], ["Al", 0.9718, 0.2625, 0.787], ["Al", 0.9506, 0.0305, 0.7058], ["Al", 0.9101, 0.0927, 0.3588], ["O", 0.342, 0.4294, 0.2103], ["O", 0.8064, 0.5912, 0.2839], ["O", 0.4181, 0.3566, 0.6627], ["O", 0.127, 0.6549, 0.475], ["Nb", 0.8498, 0.9444, 0.2473], ["O", 0.6767, 0.2095, 0.7262], ["O", 0.9806, 0.2806, 0.3573], ["O", 0.9796, 0.1271, 0.7586], ["O", 0.5839, 0.0486, 0.6417], ["Al", 0.4193, 0.3036, 0.446], ["O", 0.0381, 0.0383, 0.3566], ["O", 0.9256, 0.4271, 0.4358], ["H", 0.0208, 0.2454, 0.2206], ["H", 0.4421, 0.4729, 0.2081], ["H", 0.8348, 0.7023, 0.2326], ["H", 0.6954, 0.2217, 0.2662], ["H", 0.0926, 0.2392, 0.87], ["H", 0.0142, 0.1044, 0.838], ["H", 0.4059, 0.742, 0.8215], ["H", 0.8023, 0.2021, 0.8516]]}, "definitions": "The barrier for holes is the channel's valence edge less the insulator's, and that for electrons is the insulator's conduction edge less the channel's. By our own rule, the glass's valence edge passes over one filled level for every 20 anions, which in oxides usually puts it 0.2 to 0.7 eV under the highest, and with nitrogen can put it further. Its conduction edge passes over up to as many empty levels that are spread over fewer than ten atoms.", "run_times": ["r²SCAN and HSE06 on the channel in our DFT code, 2 runs (3 to 12 atoms): 22 to 28 s each on 16 vCPUs (AMD EPYC, Intel Xeon).", "melt, quench and vibrations of the glass with PET-MAD, 6 runs (112 atoms): 2,189 to 4,916 s each on 4 vCPUs (AMD EPYC).", "r²SCAN relaxation of the glass in our DFT code, 6 runs (112 atoms): 214 to 673 s each on 16 vCPUs (AMD EPYC, Intel Xeon).", "levels of the glass in our DFT code, once with HSE06 and twice with dielectric-dependent PBE0, 6 runs (112 atoms): 176 to 560 s each on 16 vCPUs (AMD EPYC, Intel Xeon).", "melt and quench of the film with PET-MAD, 16 runs (135 atoms): 810 to 2,739 s each on 4 vCPUs (AMD EPYC, Intel Xeon).", "relaxation of the sheet on the film with PET-MAD and D3, 16 runs (171 atoms): 274 to 690 s each on 4 vCPUs (AMD EPYC, Intel Xeon).", "r²SCAN+rVV10 relaxation of the stack in our DFT code, 16 runs (171 atoms): 51 to 318 s each on 16 vCPUs (AMD EPYC, Intel Xeon)."]}